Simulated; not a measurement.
{"formula": "CsFeCr2O8", "space_group": "C2/m", "property": "magnetocrystalline anisotropy and orbital moments", "method": {"name": "r²SCAN with spin–orbit coupling, in the projected form, by second variation", "program": "dft", "known_error": "On insulators with first-row d³ or high-spin d⁵ ions in our tests, it missed the measured anisotropy by up to 0.35 meV per magnetic atom. On eight of those in the DFT code, second variation missed by up to 0.13 meV, which was half of that crystal's measured value, and gave the wrong sign for one with a tiny anisotropy. r²SCAN has no unique form for spins that can tilt. On 60 random magnets with small cells, in the DFT code but with older PAW data and coarser k-meshes, the spin–orbit part in its multicollinear form, which we trust less, differed from the projected form's by a median of 21%, and had the other sign for 6. In the projected form, second variation came within 10% of self-consistent runs for 56 of the 58 of those that had both."}, "notes": ["In the calculated order, spins are opposed in all of the Fe–Fe pairs at 5.19 Å and in none at 5.51 Å. The real crystal's pattern can be another.", "The anisotropy is for 0 K, and includes the dipolar energy. We haven't tested the orbital moments against measurements.", "An element's sites are numbered as they come in the structure.", "The remaining notes are on the crystal's structure and ground state.", "In our tests on oxides, the gap in r²SCAN with a U missed measured ones by 0.5 eV on average, and was about as often too wide as too narrow.", "r²SCAN+U can choose the wrong magnetic order, or give one to a crystal that really has none."], "structure": {"cell": {"a": 8.799, "b": 5.508, "c": 8.467, "beta": 95.96}, "sites": [["Cs", "2a", 0, 0, 0], ["Fe", "2c", 0, 0, 0.5], ["Cr", "4i", 0.3753, 0, 0.6884], ["O", "4i", 0.2251, 0, 0.557], ["O", "4i", 0.3268, 0, 0.8655], ["O", "8j", 0.0209, 0.2527, 0.335]], "relaxed_in": "r²SCAN+U (U = 2.5 eV on Fe and 1 eV on Cr)", "starting_structure": "a guess, made by putting other elements into another crystal's structure, and relaxing or resizing it with learned potentials"}, "values": {"anisotropy_constant_MJ_per_m3": 0.026, "anisotropy_energy_meV_per_magnetic_atom": 0.033, "easy_axis": "[101]", "hard_axis": "[−0.93 0 1]", "direction_is_clear_of_the_known_error": false, "orbital_moments_μB": {"spins along [101]": {"Fe": 0.014}, "spins along b": {"Fe": 0.013}}}, "ground_state": {"method": "r²SCAN+U", "program": "dft", "energy_above_hull_meV_per_atom": 0, "magnetic_order": "antiferromagnetic"}, "notes_on_the_results": {"notes": ["Spin–orbit coupling is added to the collinear state by second variation. In r²SCAN the spin moments within atomic spheres are Fe ±3.87, O1 ±0.03, O3 ±0.07 μB. This calculation leaves out the U, so its moments and gap differ from the ground state's. Without spin–orbit coupling, and on a rough k-mesh, the gap is about 1.7 eV.", "The easiest direction comes out as [101]. Spins along b cost 0.0334 meV per magnetic atom more, and along [−0.93 0 1], the hardest, 0.1064. The barrier between the first two is K = 0.0262 MJ/m³. K is less than semilocal functionals usually miss by in an insulator, so which direction is easier isn't settled.", "In meV per magnetic atom, the energy along b less that along [101] is made of +0.054 from spin–orbit coupling in second variation and −0.021 from the dipolar fields between the atoms (without a sample's shape). Half the change in each element's spin–orbit energy is Cs −0.008, Fe +0.050, Cr +0.014, O −0.003. That splits what two elements cause together equally between them, and would add up to the first part if second order were exact.", "Orbital moments are means over a site's atoms, projected on orthogonalised (Löwdin) atomic orbitals, in second variation, and positive where parallel to the atom's spin.", "The dipolar part is summed over the spin density of the run without spin–orbit coupling. It leaves out each atom's field on itself, taking an atom to be all the points that lie nearest to it.", "In its projected form, r²SCAN sees the spin density only along the direction that is being tested, so a tilt of the spins away from that direction has no exchange field.", "The finest k-mesh has 288 points, with a smearing of 0.05 eV. The directions are compared by their free energies at that smearing. The PAW data and the cutoff, of 594 eV, are the defaults of the DFT code."]}, "run_times": {"this_property": ["r²SCAN single point (24 atoms, 36 k-points, spin-polarised): 23 s on 4 vCPUs (Intel Xeon).", "NumPy and SciPy, dipolar sum over the spin density: 15 s on 4 vCPUs (Intel Xeon).", "r²SCAN single point with force-theorem magnetic anisotropy, continued from the converged state, 2 runs (24 atoms, 36 k-points, spin-polarised): 2.0 min and 6.2 min (288-point k-mesh for the non-self-consistent bands) on 4 vCPUs (Intel Xeon).", "Together these used 35 vCPU-minutes."]}}